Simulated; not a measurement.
{"formula": "Mg2ZnAs2", "space_group": "P3m1", "property": "electronic permittivity and Born charges", "method": {"name": "HSE06 perturbation theory, with the ions held, on the structure from r²SCAN", "program": "dft", "known_error": "In our tests of HSE06 on 19 crystals without moments, the electronic permittivity was typically 2% from the measured one, and at worst 35% too low."}, "notes": ["Those differ slightly, which adds to the error of any difference between the runs, and can by itself fail a check.", "The indices and the reflectance, at normal incidence, hold well below the gap and above the vibrations, and the polarisability is by Clausius and Mossotti's relation. A single permittivity is a mean over directions, and the single index and the reflectance follow from the mean electronic permittivity. The principal indices are listed lowest first, and the birefringence is their spread.", "Tensors have x along a and y in the plane of a and b, and a Born tensor is that of the atom at its site's listed position, with a row for each direction of the field. An element's sites are numbered in the structure's order.", "The structure's stability wasn't tested in HSE06."], "caution": "Some of these results are doubtful; see the notes after them.", "values": {"electronic_permittivity": 10.7, "refractive_index": 3.27, "principal_refractive_indices": [3.241, 3.241, 3.328], "birefringence": 0.087, "reflectance_below_the_gap": 0.283, "electronic_polarisability_Å3_per_formula_unit": 18.2, "electronic_permittivity_tensor": [[10.5, 0, 0], [0, 10.5, 0], [0, 0, 11.1]], "born_charges_e": [{"site": "Mg1", "mean": 1.66, "tensor": [[1.71, 0, 0], [0, 1.71, 0], [0, 0, 1.55]]}, {"site": "Mg2", "mean": 2.98, "tensor": [[2.86, 0, 0], [0, 2.86, 0], [0, 0, 3.2]]}, {"site": "Zn", "mean": 1.99, "tensor": [[2.09, 0, 0], [0, 2.09, 0], [0, 0, 1.81]]}, {"site": "As1", "mean": -3.5, "tensor": [[-3.66, 0, 0], [0, -3.66, 0], [0, 0, -3.17]]}, {"site": "As2", "mean": -3.13, "tensor": [[-3.01, 0, 0], [0, -3.01, 0], [0, 0, -3.39]]}]}, "structure": {"cell": {"a": 4.142, "c": 6.735}, "sites": [["Mg", "1a", 0, 0, 0], ["Mg", "1b", "1/3", "2/3", 0.3626], ["Zn", "1c", "2/3", "1/3", 0.7362], ["As", "1a", 0, 0, 0.6083], ["As", "1c", "2/3", "1/3", 0.1384]], "relaxed_in": "r²SCAN", "starting_structure": "a calculated one from the Materials Project"}, "ground_state": {"method": "r²SCAN", "program": "dft", "energy_above_hull_meV_per_atom": 9, "magnetic_order": "none"}, "notes_on_the_results": {"notes": ["The field's first k-mesh was too coarse, so HSE06's response is from a finer one.", "Where the gap without exact exchange is narrow or closed, as it is here, HSE06's electronic permittivity can be far off.", "The remaining notes are on the crystal's structure and ground state.", "At its size, the gap in r²SCAN is typically 20 to 40% too narrow, by our tests, and can be under half the real one."]}, "run_times": {"this_property": ["HSE06 single point (5 atoms, 108 k-points): 16 s on 16 vCPUs (AMD EPYC).", "HSE06 DFPT permittivity and Born charges with their ground state (5 atoms, 108 k-points): 3.3 min on 16 vCPUs (AMD EPYC).", "r²SCAN DFPT permittivity and Born charges with their ground state (5 atoms, 108 k-points): 48 s on 4 vCPUs (AMD EPYC).", "r²SCAN DFPT permittivity and Born charges with their ground state (5 atoms, 288 k-points, 1,536-point k-mesh for the density and further k-points of its own for the field's response): 3.2 min on 4 vCPUs (Intel Xeon Platinum 8488C).", "HSE06 DFPT permittivity and Born charges with their ground state (5 atoms, 375 k-points, further k-points of its own for the field's response): 97 s on 32 vCPUs (AMD EPYC).", "Together these used 2.1 vCPU-hours."]}}